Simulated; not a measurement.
{"formula": "CuWO4", "space_group": "P-1", "property": "barrier to an ion's migration", "of": {"ion": "Cu", "charge": 2, "mechanism": "vacancy", "path": "the easiest"}, "method": {"name": "r²SCAN in a supercell, on paths from nudged elastic bands in the learned potential PET-OMat", "program": "The DFT code, with UPET 0.3.1 and ASE 3.30 for the paths", "known_error": "For doubly charged ions in magnets we have compared only two barriers with measurements, and r²SCAN+U was within the measured range for Co in CoO, and 0.4 eV above it for Ni in NiO, where half of that came from a saddle that ended in a higher electronic state."}, "notes": ["The barrier is the least energy, above the lowest form of one isolated vacancy, at which the hops that were found join into an endless path. The energy to make the vacancy, its binding to other defects, and zero-point motion are left out.", "The supercell has 96 atoms and repeats every 10.4 Å, with the crystal's lattice held. The vacancy is made by removing Cu²⁺, against a uniform background charge, so no polaron goes with it.", "The potential's own figures and the size corrections come from structures that the learned potential PET-OMat relaxed and DFT didn't. The potential was trained on PBE, and has no notion of charge.", "Each energy has its own size correction, for the strain between the defect and its periodic copies, which the potential finds in a cell of 288 atoms. By a sum over point charges, the charge's interaction with its copies makes the barrier too high by about 1.1 eV divided by the static permittivity, which wasn't calculated.", "The limiting hop is that of DFT's path, and needn't be the one that sets the potential's own barrier.", "The search follows a limited number of forms and hops, and can miss a lower path.", "Fixed settings of the search for hops, unless a run says otherwise: BFGS relaxes the defect's forms to 0.015 eV/Å or for 150 steps, whichever comes first. Each hop is first relaxed halfway along, in up to 5 of the roomiest ways past the atoms in between. Only hops that may bear on a barrier, and a few more, get a band, by one of those ways. Another way gets one only if its middle lies below that band's top, so a lower way can be missed. A band starts with 5 to 9 images between its ends, and has springs of 1 eV/Å² and the improved tangent. FIRE moves it to 0.3 eV/Å or for 25 steps, and then, with its top image climbing and looser limits for the others, to 0.04 eV/Å or for 80 steps. A band that passes a resting place is split there. A top image that hasn't settled is then moved on its own, by BFGS. A hop is given up if its ends relax to other places, if over 0.12 eV/Å is left on its top image, or if an atom jumps over 2.2 Å between images. In a larger cell BFGS relaxes each form and saddle to 0.01 eV/Å or for 110 steps, with a saddle kept from moving along its unstable mode, or along its band if none is found. It counts as lost there if its fastest atom's distance to one of its 4 nearest neighbours changes by over 0.3 Å. Any band still running 120 minutes into the search is stopped, and so is any relaxation at 180 minutes.", "Fixed settings of the denser bands in PET-OMat: up to 12 hops that still have no saddle, and may decide the easiest path or the barrier that was asked for, get such bands from two starts, and keep the lower. Those have 7 to 35 images between their ends, whatever number the run has set, and springs of 5 eV/Å². FIRE moves them whole for up to 250 steps, and only then do their top images climb, by BFGS. They are given up 220 minutes into the search, and in this potential the search's other two limits on time are 180 minutes longer than usual.", "Fixed settings of DFT's correction of a hop: it takes up to 10 quasi-Newton steps, which start from the potential's force constants and move no atom over 0.2 Å. They end once the next is predicted to change the energy by under 0.02 eV, or 0.06 after the last that is allowed, and that change is added. A saddle whose first forces reach 0.15 eV/Å (rms) is also tested by a step off it, if any step is left.", "The values leave out spin–orbit coupling.", "The remaining notes are on the crystal's structure and ground state.", "r²SCAN can choose the wrong magnetic order, or give one to a crystal that really has none."], "caution": "Some of these results are doubtful; see the notes after them.", "values": {"barrier_eV": 1.43, "path_crosses_the_crystal": "along c", "hops_calculated_in_DFT": [{"between": "two Cu sites", "length_Å": 4.66, "saddle_above_the_lowest_form_eV": 1.43}, {"between": "two Cu sites", "length_Å": 2.97, "saddle_above_the_lowest_form_eV": 1.67}], "neighbours_of_the_moving_ion": {"at_the_limiting_saddle": "4 O at 1.82 to 2.08 Å", "nearest_other_atom_there": "O at 2.66 Å", "nearest_O_there_had_they_not_moved": "1.62 to 2.05 Å", "nearest_O_when_it_is_on_its_lattice_site": "4 at 1.93 to 1.98 Å"}, "size_correction_in_the_barrier_eV": -0.05, "by_the_learned_potential_alone": {"barrier_eV": 1.6, "energies_along_the_limiting_hop_without_size_correction_eV": [0.0, 0.39, 0.9, 1.67, 1.39, 1.23, 1.41, 1.65, 0.92, 0.43, 0.01], "limiting_hop_bows_by_Å": 0.5}}, "structure": {"cell": {"a": 4.72, "b": 4.874, "c": 5.874, "alpha": 87.78, "beta": 82.03, "gamma": 86.96}, "sites": [["Cu", "2i", 0.0065, 0.2476, 0.3447], ["W", "2i", 0.4779, 0.2551, 0.8279], ["O", "2i", 0.2348, 0.9036, 0.3806], ["O", "2i", 0.2491, 0.4297, 0.649], ["O", "2i", 0.2832, 0.9485, 0.911], ["O", "2i", 0.2858, 0.4289, 0.1206]], "relaxed_in": "r²SCAN", "starting_structure": "a measured one from the Crystallography Open Database"}, "ground_state": {"method": "r²SCAN", "program": "dft", "energy_above_hull_meV_per_atom": 4, "magnetic_order": "antiferromagnetic"}, "notes_on_the_results": {"notes": ["The path also needs 1 other kind of hop, with a lower saddle, which this calculation left to the potential.", "In the potential, and before any correction for the cell's size, the limiting hop has a resting place on the way, 0.43 eV below the saddle.", "The supercell's net moment is 1.0 μB with the vacancy at rest, and 1.0 at the saddle, where the moving Cu has 0.6. Each was started from one pattern of spins, and other states of the spins or orbitals, which weren't searched, could shift the barrier. Hops that differ only in the spins of their two sites count as one, so another of them may be lower.", "On the potential's vacancy and saddle, r²SCAN found forces of 0.20 eV/Å (rms). Relaxing them in r²SCAN moved atoms by up to 0.15 Å. That took 1 step for the vacancy and 4 steps for the saddle.", "Of 13 candidate hops, the potential has a finished band for 6. With no correction for the cell's size, it has the limiting hop's top at 1.67 eV. The lowest hops that this calculation left to the potential are one of 3.11 Å, with its top at 0.69 eV; one of 4.72 Å along a, at 1.90 eV; one of 4.87 Å along b, at 2.56 eV. Those with no finished band include one of 4.80 Å, whose roughly relaxed middle lies at 2.77 eV.", "By the potential alone, on structures that it relaxed and with its size corrections, joining hops into one network in the bc plane takes 0.02 eV more than its own easiest path.", "Joining hops into one network in all three directions takes 1.77 eV, by a calculation that rests partly on structures which only the potential relaxed.", "For such a defect a potential can be much farther from DFT than for a simple ion in a salt. To the potential this lattice is squeezed, with a mean pressure of 7.0 GPa, which can shift its own values. PET-OMat learned the oxides and fluorides of W with a Hubbard U. PET-OMat takes no spins as input, and learned mostly from parallel ones.", "In the supercell the potential has 1.72 eV for the saddle that limits its own easiest path, and on the same structures, with no atom moved, a second potential, MACE-MPA-0, has 1.40 eV.", "The remaining notes are on the crystal's structure and ground state.", "Without a U, the gap in r²SCAN of a compound with moments on an open d shell can be several times too narrow."]}, "run_times": {"this_property": ["The learned potential PET-OMat, relaxations and nudged elastic bands for a vacancy's hops, then single points of the smaller cell in MACE-MPA-0 (95 atoms, at least 6 paths, minima and saddles relaxed again with 287 atoms): 15 min on 16 vCPUs (AMD EPYC).", "The learned potential PET-OMat, finite-difference Hessian to precondition DFT's steps, 3 runs (95 atoms): 67 to 81 s each on 4 vCPUs (AMD EPYC), summing to 3.8 min.", "r²SCAN single point, 12 runs (95 atoms, 1 k-point, spin-polarised, charged cell): 24 to 29 s each on 16 vCPUs (AMD EPYC), summing to 5.3 min.", "Together these used 5.6 vCPU-hours."]}}